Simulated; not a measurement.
{"formula": "Sc3SbTe2", "space_group": "Immm", "property": "optical response and colour of a metal", "method": {"name": "r²SCAN+rVV10", "program": "dft", "known_error": "In our tests on 21 metals, its reflectance near 633 nm missed the measured one by 4 percentage points in the median, but by 19 to 28 in copper, TiN and AuAl₂, and in an earlier test by 38 in VN."}, "notes": ["The spectrum is that of independent particles, without local fields or spin–orbit coupling. The free electrons' damping isn't calculated, but taken as 0.1 eV. The transitions between bands are smeared by 0.1 eV, and their lifetimes, which would smooth peaks and dips, are left out.", "A reflectance is a flat surface's at normal incidence, and the colour is that of its mirror reflection in daylight. They and ε are means over polarisations. The film is free-standing and has that mean ε, and the sunlight is AM1.5G. The sphere is far smaller than the wavelength, and a value for a range is a mean over photon energy.", "The lowest plasmon is taken as the first energy at which ε₁ rises through zero with an ε₂ under 2, or under 5 if that zero is sharp. The strongest peak of energy loss can lie far higher. Over 8 eV ε₁ often grazes zero, so the plasmon can be many eV wide, and another zero could have counted. Its energy hasn't been tested against measurement."], "values": {"unscreened_plasma_energy_of_free_electrons_eV": 4.25, "least_unscreened_plasma_energy_over_polarisations_eV": 3.78, "polarisation_of_plasmon_and_onset": "along b", "lowest_plasmon_eV": 16.41, "interband_onset_eV": null, "reflectance_percent": {"450 nm": 32, "550 nm": 29, "633 nm": 28, "650 nm": 28}, "permittivity_at_633_nm": {"ε1": 4.9, "ε2": 6.5}, "interband_ε2": {"0.5 eV": 14, "0.75 eV": 4.5, "1 eV": 3.2, "1.25 eV": 4.0, "1.5 eV": 5.1, "2 eV": 6.3, "3 eV": 9.0, "5 eV": 7.5}, "colour_CIELAB": {"L*": 61, "a*": 1, "b*": -5, "C*": 5}, "sunlight_absorbed_by_an_opaque_piece_percent": 59, "daylight_through_a_10_nm_film_percent": 51, "width_of_hyperbolic_range_eV": 0.0, "absorption_of_a_small_sphere_in_water_um2_per_um3": {"400 to 700 nm": 13, "700 to 1350 nm": 15}, "mean_interband_ε2_from_800_to_2500_nm": 5.1}, "structure": {"cell": {"a": 4.147, "b": 5.846, "c": 12.47}, "sites": [["Sc", "2a", 0, 0, 0], ["Sc", "4i", 0, 0, 0.3416], ["Sb", "2d", 0.5, 0, 0.5], ["Te", "4j", 0.5, 0, 0.1692]], "relaxed_in": "r²SCAN+rVV10", "starting_structure": "a calculated one from the Alexandria database"}, "ground_state": {"method": "r²SCAN+rVV10", "program": "dft", "energy_above_hull_meV_per_atom": 42, "magnetic_order": "none"}, "notes_on_the_results": {"notes": ["The free electrons' plasma energy is 4.25 eV (4.3 along a, 4.6 along b and 3.8 along c). The plasmon is given for light polarised along b, where the crystal conducts best. That polarisation's ε₁ first rises through zero at 1.35 eV, but with an ε₂ of 4.7 that is too damped to count as a plasmon. With such a loss a zero counts only if its width is under a fifth of its energy, and this one's width is 0.54 eV. The lowest zero that is sharp, or has little loss, is the plasmon at 16.41 eV.", "Up to 8 eV, the mean ε₂ of the transitions between bands has a local peak of 11 at 4.2 eV. For light polarised along b, the ε₂ of the transitions between bands is already over 1 at 0.3 eV, the lowest energy that is looked at, so no onset is given. A clear window, in which it stays under 1 just above the plasmon, is looked for only where the plasmon lies under 5 eV.", "At 633 nm, depending on the polarisation, it reflects 29% along a, 27% along b and 29% along c, a contrast of 2 points.", "Between 0.5 and 5 eV, a small sphere of it in water absorbs with its most prominent peak at 1.18 eV, where its cross-section for each volume is 26 μm² per μm³ and ε is −3.8 + 4.4i for the polarisation that absorbs most. By 5 eV that cross-section has risen further, to 53. The sphere's plasmon needs ε₁ near −3.5 and a small ε₂.", "From 6.14 eV to 6.37 eV, ε₁ is negative for one polarisation and positive for another, and that is the widest of several such stretches. But to count as hyperbolic it has to be larger in size than ε₂ in both, and no such range is 0.05 eV wide. Within that stretch it comes nearest at 6.24 eV, where ε is 0.73 + 6.3i along a, 0.36 + 6.9i along b and −0.50 + 7.2i along c."]}, "run_times": {"this_property": ["r²SCAN+rVV10 single point with independent-particle optics (6 atoms, 432 k-points, 58 empty bands): 33 min on 4 vCPUs (AMD EPYC)."]}}